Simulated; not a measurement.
{"formula": "Mg3Ag7Ga2", "space_group": "I4/mmm", "property": "orbital make-up of the electronic states", "method": {"name": "r²SCAN, with Löwdin's projections of the states", "program": "our DFT code", "known_error": "In our tests on 61 crystals, our DFT code and VASP agreed within 0.05 eV on a centre and 1 point on a share nine times in ten, but another choice of orbitals often changes a share by 10 to 60% of itself, and typically moves a centre by 0.1 eV, or by 0.3 for an early metal's d and 0.7 for a metal's p."}, "notes": ["Our DFT code projects the states on free atoms' orbitals, made orthogonal by Löwdin's method, and our own script averages over energy, so counts and shares are approximate.", "A shell's centre is the mean energy of the middle 80% of its filled states, over all its element's atoms, and its marks are the means around their 10% and 90% points. Its count includes its share of the bonds, so a formally empty shell has one too.", "Energies are from the Fermi level, and states are counted down to −12 eV, or −17 for Ga 4s and Ga 4p. A shell may have gaps between its marks, so its centre is a mean and needn't be a level. Weight in a distant band can pull a mark far out, and the centre too.", "Densities of states are of both spins, and are converged to about 5%, except beside narrow peaks and in dips. Those at the Fermi level are averaged over about 0.1 eV, so beside a steep edge they take in its tail."], "caution": "Some of these results are doubtful; see the notes after them.", "structure": {"cell": {"a": 4.209, "c": 23.417}, "sites": [["Mg", "2a", 0, 0, 0], ["Mg", "4e", 0, 0, 0.1677], ["Ag", "2b", 0, 0, 0.5], ["Ag", "4d", 0, 0.5, 0.25], ["Ag", "8g", 0, 0.5, 0.0859], ["Ga", "4e", 0, 0, 0.3317]], "relaxed_in": "r²SCAN", "starting_structure": "a calculated one from the Alexandria database"}, "values": {"filled_shells": {"Ag 4d": {"electrons_per_atom": 9.8, "centre_eV": -5.3, "lower_mark_eV": -6.3, "upper_mark_eV": -4.1}, "Ga 4s": {"electrons_per_atom": 1.6, "centre_eV": -6.45, "lower_mark_eV": -8.8, "upper_mark_eV": -1.4}, "Ga 4p": {"electrons_per_atom": 3.1, "centre_eV": -3.1, "lower_mark_eV": -6.5, "upper_mark_eV": -0.5}}, "states_at_the_fermi_level_per_eV_per_atom": 0.27, "mean_states_per_eV_per_atom_in_ranges_from_the_fermi_level": {"−1.5 to 0 eV": 0.29, "−0.3 to 0 eV": 0.28, "0 to 0.3 eV": 0.25, "0 to 1.5 eV": 0.26}, "shares_at_the_fermi_level_percent": {"Ga 4p": 34, "Ag 4d": 9, "Ga 4s": 6, "the rest": 50}, "states_at_the_fermi_level_per_eV_per_atom_of_its_element": {"Ag 4d": 0.044, "Ga 4s": 0.1, "Ga 4p": 0.56}}, "ground_state": {"method": "r²SCAN", "program": "our DFT code", "energy_above_hull_meV_per_atom": 14, "magnetic_order": "none"}, "notes_on_the_results": {"notes": ["Within 1.5 eV of the Fermi level the density of states, per eV and atom and averaged over about 0.1 eV, is highest (0.32) at −0.70 eV. Within 1.5 eV of the Fermi level it is lowest (0.23) at +0.55 eV.", "The rest of the states lies in shells that aren't named, such as most elements' outer s, or in no orbital, as between the atoms. At the Fermi level it is so large that the named shells are a poor description. Most metals' empty p shells aren't projected on, so their neighbours' counts and shares take in part of that weight.", "The remaining notes are on the crystal's structure and ground state.", "Another structure of this formula, one built by analogy with a form of Mg₃Ag₇Al₂, in space group I4/mmm too but with its atoms arranged differently, lies 8 meV per atom below the crystal."]}, "run_times": {"this_property": ["Our DFT code, r²SCAN single point with density of states (12 atoms, 9×9×9 k-mesh, 16×16×16 k-mesh for the density of states): 40 s on 16 vCPUs (AMD EPYC)."]}}